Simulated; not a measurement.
{"formula": "Hf2ZnGe2", "space_group": "C2/m", "property": "optical response and colour of a metal", "method": {"name": "r²SCAN", "program": "dft", "known_error": "In our tests on 21 metals, its reflectance near 633 nm missed the measured one by 4 percentage points in the median, but by 19 to 28 in copper, TiN and AuAl₂, and in an earlier test by 38 in VN."}, "notes": ["The spectrum is that of independent particles, without local fields or spin–orbit coupling. The free electrons' damping isn't calculated, but taken as 0.1 eV. The transitions between bands are smeared by 0.1 eV, and their lifetimes, which would smooth peaks and dips, are left out.", "A reflectance is a flat surface's at normal incidence, and the colour is that of its mirror reflection in daylight. They and ε are means over polarisations. The film is free-standing and has that mean ε, and the sunlight is AM1.5G. The sphere is far smaller than the wavelength, and a value for a range is a mean over photon energy.", "The lowest plasmon is taken as the first energy at which ε₁ rises through zero with an ε₂ under 2, or under 5 if that zero is sharp. The strongest peak of energy loss can lie far higher. Over 8 eV ε₁ often grazes zero, so the plasmon can be many eV wide, and another zero could have counted. Its energy hasn't been tested against measurement."], "values": {"unscreened_plasma_energy_of_free_electrons_eV": 2.39, "least_unscreened_plasma_energy_over_polarisations_eV": 2.02, "polarisation_of_plasmon_and_onset": "in the direction in which the crystal conducts best", "lowest_plasmon_eV": 17.7, "interband_onset_eV": null, "reflectance_percent": {"450 nm": 49, "550 nm": 52, "633 nm": 52, "650 nm": 52}, "permittivity_at_633_nm": {"ε1": 5.4, "ε2": 22}, "interband_ε2": {"0.5 eV": 65, "0.75 eV": 46, "1 eV": 36, "1.25 eV": 33, "1.5 eV": 27, "2 eV": 22, "3 eV": 17, "5 eV": 12}, "colour_CIELAB": {"L*": 77, "a*": 0, "b*": 3, "C*": 3}, "sunlight_absorbed_by_an_opaque_piece_percent": 45, "daylight_through_a_10_nm_film_percent": 21, "width_of_hyperbolic_range_eV": 0.0, "absorption_of_a_small_sphere_in_water_um2_per_um3": {"400 to 700 nm": 12, "700 to 1350 nm": 4.5}, "mean_interband_ε2_from_800_to_2500_nm": 39}, "structure": {"cell": {"a": 10.269, "b": 3.87, "c": 9.663, "beta": 115.87}, "sites": [["Hf", "4i", 0.0159, 0, 0.1781], ["Hf", "4i", 0.1913, 0, 0.608], ["Zn", "4i", 0.3001, 0, 0.1738], ["Ge", "4i", 0.3583, 0, 0.9388], ["Ge", "4i", 0.4569, 0, 0.6058]], "relaxed_in": "r²SCAN", "starting_structure": "a calculated one from the Alexandria database"}, "ground_state": {"method": "r²SCAN", "program": "dft", "energy_above_hull_meV_per_atom": 48, "magnetic_order": "none"}, "notes_on_the_results": {"notes": ["The free electrons' plasma energy is 2.39 eV (2.7 at 9° from a, 2.4 nearly perpendicular to the ab plane and 2.0 along b). The plasmon is given for light polarised in the direction in which the crystal conducts best. That polarisation's ε₁ first rises through zero at 0.96 eV, but with an ε₂ of 35 that is too damped to count as a plasmon. The lowest zero that is sharp, or has little loss, is the plasmon at 17.70 eV.", "For light polarised in the direction in which the crystal conducts best, the ε₂ of the transitions between bands is already over 1 at 0.3 eV, the lowest energy that is looked at, so no onset is given. A clear window, in which it stays under 1 just above the plasmon, is looked for only where the plasmon lies under 5 eV.", "At 633 nm, depending on the polarisation, the reflectance runs from 50 to 53%, a contrast of 2 points by the unrounded values.", "The absorption of a small sphere of it in water has no strong, clear peak between 0.5 and 5 eV, but rises to 42 μm² per μm³ by 5 eV. The sphere's plasmon needs ε₁ near −3.5 and a small ε₂.", "From 3.20 eV to 4.40 eV, ε₁ is negative for one polarisation and positive for another, and that is the widest of several such stretches. But to count as hyperbolic it has to be larger in size than ε₂ in both, and no such range is 0.05 eV wide. Within that stretch it comes nearest at 3.84 eV, where ε is −1.2 + 16i at 4° from a and 2.2 + 16i along b."]}, "run_times": {"this_property": ["r²SCAN single point with independent-particle optics (10 atoms, 400 k-points, 100-point k-mesh for the optics, 165 bands, k·p interpolation between the k-points): 28 s on 16 vCPUs (AMD EPYC)."]}}